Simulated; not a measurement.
{"formula": "Sr4LaSe5", "space_group": "I4/mmm", "property": "electric field gradients and quadrupole couplings", "method": {"name": "r²SCAN+rVV10", "program": "dft", "known_error": "In our tests on 74 crystals, 83 quadrupole couplings of various elements lay typically 10% from the measured ones, and within 25% four times in five, though small ones can be far off."}, "notes": ["The gradients are for atoms at rest. Vzz is the tensor's principal value of largest size. A coupling is the size of eQVzz/h, for the isotope's tabulated quadrupole moment Q (Stone, IAEA, INDC(NDS)-0833, 2021). A site's number counts its element's sites in the structure's order."], "caution": "Some of these results are doubtful; see the notes after them.", "values": {"sites": {"Sr1": {"Vzz_1e21_V_per_m2": 1.27, "asymmetry": 0.0, "isotope": "87Sr", "quadrupole_coupling_size_MHz": 9.36, "highest_NQR_line_MHz": 1.56}, "Sr2": {"Vzz_1e21_V_per_m2": 0.26, "asymmetry": 0.0, "isotope": "87Sr", "quadrupole_coupling_size_MHz": 1.93, "highest_NQR_line_MHz": 0.321}, "La": {"Vzz_1e21_V_per_m2": -1.55, "asymmetry": 0.0, "Vzz_axis": "along c (towards a neighbouring Se)", "isotope": "139La", "quadrupole_coupling_size_MHz": 7.71, "highest_NQR_line_MHz": 1.65}, "Se1": {"Vzz_1e21_V_per_m2": -1.08, "asymmetry": 0.0}, "Se2": {"Vzz_1e21_V_per_m2": 0.93, "asymmetry": 0.0}, "Se3": {"Vzz_1e21_V_per_m2": 0.9, "asymmetry": 0.0}}}, "structure": {"cell": {"a": 4.376, "c": 31.07}, "sites": [["Sr", "4e", 0, 0, 0.1998], ["Sr", "4e", 0, 0, 0.4003], ["La", "2a", 0, 0, 0], ["Se", "2b", 0, 0, 0.5], ["Se", "4e", 0, 0, 0.0987], ["Se", "4e", 0, 0, 0.3002]], "relaxed_in": "r²SCAN+rVV10", "starting_structure": "a calculated one, made by putting other elements into a structure from the Materials Project or the Crystallography Open Database and relaxing it with the learned potential PET-OMat"}, "ground_state": {"method": "r²SCAN+rVV10", "program": "dft", "energy_above_hull_meV_per_atom": 22, "magnetic_order": "none"}, "notes_on_the_results": {"notes": ["At La, a coarser mesh of k-points changes the gradient by 16%.", "At Sr1, Sr2, Se1, Se2 and Se3, a coarser mesh of k-points may change the gradient by up to a quarter, or by 0.04 × 10²¹ V/m² where it is small."]}, "run_times": {"this_property": ["r²SCAN+rVV10 single point with electric field gradients, 2 runs (10 atoms): 17 s (675 k-points) and 34 s (1,600 k-points) on 16 vCPUs (AMD EPYC)."]}}